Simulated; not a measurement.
{"formula": "CaLa2PdIn3Ge2", "space_group": "Amm2", "property": "relaxed structure and formation energy", "method": {"name": "r²SCAN", "program": "dft", "known_error": "On alloys and other crystals with few anions or none in our tests, it missed measured formation enthalpies by 0.05 eV per atom and volumes by 1.5% on average. Its competing phases and elements may have used one too. Put on one zero, their energies agreed within 0.13 meV per atom in nine of ten, but about one magnetic run in fifty ended in another state."}, "notes": ["A learned potential took the relaxation's first steps, and DFT finished it. No distortion of lower symmetry was looked for, except any that an order of spins or orbitals brings, so the crystal may be unstable against one.", "The hull is built from a list of measured and predicted phases of these elements, in the same method. Most of those were relaxed by a learned potential and then loosely by DFT, which in a few left the potential's cell as it was.", "In our tests the cohesive energies of 22 transition metals missed by 0.4 eV per atom on average, and a compound carries its elements' errors in proportion.", "The states at the Fermi level are averaged over about 0.1 eV.", "A label such as In1 counts that element's sites, in the structure's order.", "Our list of phases has no other structure of this formula, so none was compared."], "values": {"formation_energy_eV_per_atom": -0.808, "energy_above_hull_meV_per_atom": 1, "cohesive_energy_eV_per_atom": 4.03, "band_gap_eV": 0.0, "states_at_fermi_level_per_eV_per_atom": 0.37, "unenhanced_sommerfeld_coefficient_mJ_per_K2_per_mol_of_atoms": 0.88, "density_g_per_cm3": 6.89, "volume_Å3_per_atom": 24.48, "magnetic_order": "none", "dimensions_of_bonding": 3, "is_polar": true, "nearest_neighbours_Å": {"Pd–In": 2.86, "In–Ge": 2.91, "Ca–Pd": 3.06, "La–Pd": 3.11}, "neighbours": {"Ca": "1 Pd at 3.06 Å, 4 Ge at 3.20 Å, 6 In (2 at 3.48 and 4 at 3.49 Å) and 4 La (2 at 3.92 and 2 at 3.95 Å)", "La": "1 Pd at 3.11 Å, 4 Ge (2 at 3.19 and 2 at 3.20 Å), 6 In (2 at 3.46, 2 at 3.50 and 2 at 3.52 Å), 2 Ca at 3.92 and 3.95 Å and 2 La at 3.94 Å", "Pd": "6 In (4 at 2.86 and 2 at 2.90 Å), 1 Ca at 3.06 Å and 2 La at 3.11 Å", "In1": "2 Pd at 2.90 Å, 2 Ge at 2.91 Å, 2 In at 3.12 Å, 2 Ca at 3.48 Å and 4 La at 3.50 Å", "In2": "2 Pd at 2.86 Å, 2 Ge at 2.94 Å, 2 In at 3.08 and 3.12 Å, 4 La (2 at 3.46 and 2 at 3.52 Å) and 2 Ca at 3.49 Å", "Ge": "3 In (1 at 2.91 and 2 at 2.94 Å), 4 La (2 at 3.19 and 2 at 3.20 Å) and 2 Ca at 3.20 Å"}, "lowest_mixture_of_other_formulas": [{"formula": "La2PdGe3", "space_group": "Fmmm", "share_of_atoms": 0.389, "formation_energy_eV_per_atom": -0.979, "structure_is_from": "Alexandria"}, {"formula": "CaIn2", "space_group": "P6_3/mmc", "share_of_atoms": 0.333, "formation_energy_eV_per_atom": -0.594, "structure_is_from": "the Materials Project"}, {"formula": "La7Pd5In6Ge3", "space_group": "P-6", "share_of_atoms": 0.194, "formation_energy_eV_per_atom": -0.901, "structure_is_by_analogy": true}, {"formula": "LaIn2", "space_group": "Imma", "share_of_atoms": 0.083, "formation_energy_eV_per_atom": -0.67, "structure_is_from": "the Materials Project"}], "energy_above_that_mixture_meV_per_atom": 1}, "structure": {"cell": {"a": 4.496, "b": 12.999, "c": 7.54}, "sites": [["Ca", "2a", 0, 0, 0], ["La", "4d", 0, 0.2059, 0.3855], ["Pd", "2a", 0, 0, 0.5948], ["In", "2b", 0.5, 0, 0.3515], ["In", "4e", 0.5, 0.1185, 0.7118], ["Ge", "4e", 0.5, 0.1663, 0.0925]], "relaxed_in": "r²SCAN", "before_relaxation": {"source": "a calculated one from the Open Quantum Materials Database", "space_group": "Amm2", "cell": {"a": 4.503, "b": 13.081, "c": 7.57}, "sites": [["Ca", "2a", 0, 0, 0], ["La", "4d", 0, 0.206, 0.3833], ["Pd", "2a", 0, 0, 0.5917], ["In", "2b", 0.5, 0, 0.3481], ["In", "4e", 0.5, 0.1197, 0.7095], ["Ge", "4e", 0.5, 0.1669, 0.0899]]}}, "notes_on_the_results": {"notes": ["The formation energy is relative to fcc Ca, double hcp La, fcc Pd (ferromagnetic in r²SCAN, unlike the real metal; the moments lower it by about 10 meV per atom), tetragonal In and diamond Ge.", "No lower state came from starting with parallel spins."]}, "run_times": {"relaxation_and_ground_state": ["The learned potential PET-MAD, first guess at the structure, which DFT may not use (9 atoms): 11 s on 4 vCPUs (AMD EPYC).", "r²SCAN single point, 5 runs (9 atoms): from 16 s (144 k-points, light settings) to 57 s (384 k-points) on 4 vCPUs (AMD EPYC), summing to 2.6 min.", "r²SCAN relaxation (9 atoms, 168 k-points, 6 steps): 19 s on 16 vCPUs (AMD EPYC).", "r²SCAN single point with band energies (9 atoms, 224 k-points, bands at 176 k-points): 25 s on 16 vCPUs (AMD EPYC).", "Together these used 23 vCPU-minutes."]}}